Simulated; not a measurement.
{"formula": "Y3BiO3", "space_group": "C2/m", "property": "self-trapping of a carrier as a small polaron", "of": {"carrier": "hole"}, "method": {"name": "r²SCAN supercell at one k-point, searched from several distortions in PBEsol, with the carrier's self-interaction avoided by taking its energy from an orbital of the distorted, neutral cell and its forces from a run with a twentieth of it, and corrected for the cell's size", "program": "VASP 6.6.1, with our DFT code for the permittivities, and pydefect 0.10.1 for the correction", "known_error": "In 34 cases in oxides and halides, of which only three were free holes, it agreed with measurement on whether a carrier traps itself."}, "notes": ["The values leave out spin–orbit coupling."], "caution": "Some of these results are doubtful; see the notes after them.", "structure": {"cell": {"a": 13.114, "b": 3.897, "c": 11.737, "beta": 118.43}, "sites": [["Y", "4i", 0.1221, 0, 0.4403], ["Y", "4i", 0.1291, 0, 0.9038], ["Y", "4i", 0.3459, 0, 0.795], ["Bi", "4i", 0.3815, 0, 0.3197], ["O", "4i", 0.0623, 0, 0.1911], ["O", "4i", 0.3108, 0, 0.5922], ["O", "4i", 0.3374, 0, 0.9857]], "relaxed_in": "r²SCAN", "starting_structure": "a guess, made by putting other elements into another crystal's structure, and relaxing or resizing it with learned potentials"}, "values": {"trapping_energy_eV": null}, "ground_state": {"method": "r²SCAN", "program": "our DFT code", "energy_above_hull_meV_per_atom": 36, "magnetic_order": "none"}, "notes_on_the_results": {"notes": ["The supercell has 70 atoms, and its images lie 11.7 Å apart. In that cell, at one mean-value k-point, away from Γ, VASP relaxed six starting distortions with PBEsol. In r²SCAN, at that k-point, the undistorted cell's highest filled orbital is 60% on Bi, 35% on Y and 5% on O, counting only what lies within spheres about the atoms. The hole's level is the energy of the highest filled orbital of the distorted, neutral cell.", "Self-trapping energy: not settled, since from one starting structure its level reached the other band edge, which a semilocal gap puts too near, and the method can't follow it there.", "No starting structure that finished left the hole localised.", "The remaining notes are on the crystal's structure and ground state.", "In r²SCAN, a gap as narrow as this crystal's is often half the real one, or less."]}, "run_times": {"this_property": ["Our DFT code, r²SCAN single point (14 atoms, 36 k-points): 9 s on 4 vCPUs (AMD EPYC).", "Our DFT code, r²SCAN DFPT Γ-point phonons, permittivity and Born charges with their ground state (14 atoms, 108 k-points, 192-point k-mesh for the density and further k-points of its own for the field's response): 4.4 min on 16 vCPUs (AMD EPYC)."]}}